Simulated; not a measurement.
{"property": "capture of carriers at a defect's level", "host": "4H-SiC", "formula": "SiC", "space_group": "P6_3mc", "defect": "P on a site of Si next to an interstitial C", "symbol": "P_Si–C_i", "level": "(+1/0)", "lies_on": "the hexagonal site of Si", "method": "Every value is calculated by DFT, and not measured, in our plane-wave PAW DFT code. Each is under its method's name: the screened hybrid HSE06; DD-r²SCAN, which is r²SCAN with a share of 1/ε∞ = 0.151 of unscreened exact exchange; the middle-range hybrid HISS; or plain r²SCAN, whose gap is too narrow. The cell has 160 sites, on r²SCAN's lattice, with a shifted 2×2×2 k-mesh and smooth cutoffs centred on 390 eV (HSE06, DD-r²SCAN, HISS and r²SCAN). Each charge's start came from a search of many sites, shapes and spins in r²SCAN and HSE06, on an earlier build. HSE06 relaxed those starts. To find two states that a downhill path joins, one charge's structure is then given the other charge and relaxed. Each method relaxed both states at those spins, and followed each along the line through the minima, with closed shells kept unpolarised. Lower electronic states were searched for at both minima's structures, and not at the other points. The points take a looser SCF tolerance than the default, which moved a test's energy by under 0.2 meV. Where the carrier leaves its orbital on the defect, the difference of the two curves is extended as a straight line. Levels have Kumagai and Oba's correction (Phys. Rev. B 89, 195205), and count from that method's own band edges. The ions beyond the cell are added, as a second vibration that a point charge displaces, to the relaxation energies, Huang–Rhys factors, light, barriers and cross-sections. Cross-sections follow Alkauskas, Yan and Van de Walle (Phys. Rev. B 90, 075202), on each method's anharmonic curves. All take HSE06's electron–phonon coupling with the bands within 26 meV of the edge, uncorrected for the cell's charge, and a point charge's Sommerfeld factor at HSE06's harmonic mean mass. That analysis is by our own code. There is no spin–orbit coupling, dispersion term, vibrational entropy or narrowing of the gap by vibrations.", "lab_check": {"result": "This kind missed most of the marks that were set before it was compared with measurements. Only its levels passed. The figures are HSE06's, mostly for Si, Ge and GaN, and no gate oxide or silicon nitride was checked.", "levels": "Passed in HSE06 and DD-r²SCAN, and missed in the other two. 55 of 57 were found, and missed by 0.13 eV on average (10% of the gap), and by up to 0.67. DD-r²SCAN's missed by 0.13, HISS's by 0.18 and r²SCAN's by 0.28. Differences within a host missed by 0.14 eV, which is 90% of their mean size, though those over 0.2 eV had the right sign in 93% of pairs. The only three in oxides (Ga₂O₃ and ZnO) were all about 0.4 eV too shallow (34 to 71% of their depth). HSE06's gaps of GaN and AlN are 8% too narrow, and the other hybrids' 5 to 16% too wide. Oxides' gaps may be further off.", "relaxation_energies": "Missed. 20 were too large by 0.17 eV on average (53% of the measured mean), as an offset and not a factor, and the other hybrids' were larger still. In GaN about 0.07 eV of that comes from how the measured ones are defined. Changes within a host were good to 28%, and those over 0.1 eV had the right sign in 96% of pairs. Ten phonon energies were 37% too low, largely as they leave out the ions beyond the cell.", "light": "Missed. All 16 energies were too low, by 0.45 eV on average (17%; DD-r²SCAN's missed by 12% and HISS's by 11%) and by up to 1.3 in ZnO, though changes over 0.2 eV within a host all had the right sign. Ten widths in GaN were within 11% on average, but their order was unreliable.", "cross_sections": "Missed badly. 30 of 44 got a value. The 16 that release under three times their relaxation energy were off by a median factor of 10, and by up to 10⁵. The other 14 were off by a median factor of about 6,000, and by up to 10¹⁰ or more, nearly all too low, as were all 7 at attractive centres.", "barriers": "Missed. The cross-sections' own had a value for only 11, which missed by 0.02 eV on average, or as much as their size. Of the 16 classical barriers on the curves, 8 were under 0.1 eV, and the rest were 0.12 to 2.3 eV. So a high barrier or a small cross-section here doesn't show that the real capture is slow."}, "known_error": "A random sample, of 69 levels of 25 defects, was repeated in HSE06 in a cell about twice as large, at one k-point. In gaps over 2 eV the levels moved by 0.3% of the gap on average, the relaxation energies by 1.5% of their mean and the barriers by 5% of theirs. In narrower gaps those were 1.3%, 7% and 27%, the last mostly in a few cases. Cross-sections typically moved under twofold, but at worst by over 10⁵ (in Ge). By the later, fuller set of those repeats, about one in nine distances between the minima, and one in seven Huang–Rhys factors, moved by 10% or more. Searching 26 crossings in all coordinates changed their barriers by about 20% of their mean, and lowered 5 by over 0.1 eV. In a small cell, VASP's HSE06 repeated 172 sums of the two relaxation energies to 0.3% of their mean in the wider gaps, and to 0.5% in the narrower. In one more it ended in another electronic state, and was 55% higher. A barrier that rests on an extended curve is rough. Searching 61 defects again, with three times the random moves, found a lower state at 7 of their 183 stable charges (4%).", "definitions": "Q is the mass-weighted distance along the straight line from the higher charge's minimum (x = 0) to the lower's (x = 1). A charge's relaxation energy is its energy at the other's structure above its own minimum. Its phonon energy is from the cell's curvature along Q about that minimum, and its Huang–Rhys factor counts the phonons in its relaxation. A barrier on the curves is the least classical energy at which the two states meet, with the carrier at its band's edge. Tunnelling or a crossing off the line can make a real activation energy far lower, and a repulsive centre's field adds to it. Marcus's is (released − λ)²/4λ, for the mean relaxation energy λ, where the two are within twofold. A capture is inverted if it releases more than the final charge's relaxation energy. Light's energies are vertical ones, between the level and that band's edge. They're given where they lie in the gap and both charges keep the carrier on the defect, and don't show that it glows. A width is at half height, for a Gaussian. It takes one vibration along the line for all those in the cell, and so is narrower than they would give wherever soft and stiff ones both take part. A cross-section is for direct capture by many phonons alone, into one final structure, and is the coefficient over √(3kT/m), with the density-of-states mass. It leaves out capture through excited or hydrogen-like states, other vibrations, Auger capture and light, so a real one can be far larger. The carrier is taken to be in its band, though many oxides trap holes by themselves. A host's atom between the sites, with an empty site beside it, has sometimes just swung aside by about 1 Å, with its bonds whole. A small v is a vacancy.", "notes_with_values_in_HSE06_unless_they_name_another_method": ["Some of these results are doubtful; see the notes after them."], "band_gap_eV": {"HSE06": 3.14, "DD-r²SCAN": 3.5, "HISS": 3.68, "r²SCAN": 2.61}, "level_above_valence_band_eV": {"HSE06": 1.87, "DD-r²SCAN": 2.07, "HISS": 2.23, "r²SCAN": 1.52}, "distance_between_the_minima_u½Å": {"HSE06": 0.62, "DD-r²SCAN": 0.62, "HISS": 0.63, "r²SCAN": 0.6}, "longest_move_of_an_atom_Å": {"HSE06": 0.05, "DD-r²SCAN": 0.06, "HISS": 0.06, "r²SCAN": 0.06}, "part_of_each_relaxation_energy_from_ions_beyond_the_cell_eV": 0.09, "states": [{"charge": 1, "net_spin_μB": 2, "structure_in_HSE06": "One P lies on a 4-fold site of Si, with 4 C at 1.70 to 1.82 Å. One C lies 0.69 Å from a 4-fold site of C, with 1 C at 1.36 Å, 1 P at 1.70 Å and 1 Si at 1.82 Å. Those two atoms are 1.70 Å apart.", "relaxation_energy_eV": {"HSE06": 0.4, "DD-r²SCAN": 0.41, "HISS": 0.45, "r²SCAN": 0.38}, "phonon_energy_meV": {"HSE06": 81, "DD-r²SCAN": 83, "HISS": 85, "r²SCAN": 80}, "Huang_Rhys_factor": {"HSE06": 4.6, "DD-r²SCAN": 4.7, "HISS": 4.9, "r²SCAN": 4.3}}, {"charge": 0, "net_spin_μB": 1, "structure_in_HSE06": "One P lies on a 4-fold site of Si, with 4 C at 1.63 to 1.85 Å. One C lies 0.73 Å from a 4-fold site of C, with 1 C at 1.40 Å, 1 P at 1.63 Å and 1 Si at 1.78 Å. Those two atoms are 1.63 Å apart.", "relaxation_energy_eV": {"HSE06": 0.39, "DD-r²SCAN": 0.4, "HISS": 0.44, "r²SCAN": 0.36}, "phonon_energy_meV": {"HSE06": 83, "DD-r²SCAN": 85, "HISS": 88, "r²SCAN": 82}, "Huang_Rhys_factor": {"HSE06": 4.4, "DD-r²SCAN": 4.5, "HISS": 4.7, "r²SCAN": 4.1}}], "electron_capture": {"reaction": "P_Si–C_i(+1) + e⁻ → P_Si–C_i(0)", "centre": "attractive", "energy_released_eV": {"HSE06": 1.27, "DD-r²SCAN": 1.43, "HISS": 1.45, "r²SCAN": 1.09}, "Marcus's_barrier_eV": {"HSE06": 0.49, "DD-r²SCAN": 0.63, "HISS": 0.57, "r²SCAN": 0.35}, "emitted_light_eV": {"HSE06": 0.88, "DD-r²SCAN": 1.02, "HISS": 1.01, "r²SCAN": 0.72}, "its_width_at_0_K_eV": {"HSE06": 0.43, "DD-r²SCAN": 0.44, "HISS": 0.47, "r²SCAN": 0.41}, "absorbed_light_that_frees_the_carrier_eV": {"HSE06": 1.67, "DD-r²SCAN": 1.84, "HISS": 1.9, "r²SCAN": 1.46}, "doubts_on_the_cross_section": "In HSE06 the capture releases over three times its relaxation energy, where one vibration gives far too little, and other routes usually take over. An attractive centre often captures much faster through its hydrogen-like states.", "direct_multiphonon_cross_section_at_300_K_cm²": {"HSE06": 3.9e-17, "DD-r²SCAN": 7.4e-18, "HISS": 1.6e-17, "r²SCAN": 1.8e-16}, "its_range_among_the_hybrids_in_decades": 0.7, "in_HSE06": {"coupling_eV_per_u½Å": 0.055, "coupling_taken_at": "P_Si–C_i(0)", "Sommerfeld_factor_at_300_K": 9.5, "coefficient_at_300_K_cm³_per_s": 7.7e-10, "cross_section_cm²": {"150 K": 6.3e-17, "450 K": 4.1e-17}, "its_activation_energy_near_300_K_eV": -0.01}}, "hole_capture": {"reaction": "P_Si–C_i(0) + h⁺ → P_Si–C_i(+1)", "centre": "neutral", "energy_released_eV": {"HSE06": 1.87, "DD-r²SCAN": 2.07, "HISS": 2.23, "r²SCAN": 1.52}, "Marcus's_barrier_eV": {"HSE06": 1.37, "DD-r²SCAN": 1.7, "HISS": 1.8, "r²SCAN": 0.9}, "emitted_light_eV": {"HSE06": 1.47, "DD-r²SCAN": 1.66, "HISS": 1.78, "r²SCAN": 1.15}, "its_width_at_0_K_eV": {"HSE06": 0.45, "DD-r²SCAN": 0.46, "HISS": 0.49, "r²SCAN": 0.44}, "absorbed_light_that_frees_the_carrier_eV": {"HSE06": 2.26, "DD-r²SCAN": 2.48, "HISS": 2.67, "r²SCAN": 1.88}, "doubts_on_the_cross_section": "In HSE06 the capture releases over three times its relaxation energy, where one vibration gives far too little, and other routes usually take over.", "direct_multiphonon_cross_section_at_300_K_cm²": {"HSE06": 1.8e-23, "DD-r²SCAN": 1.4e-24, "HISS": "under 1e-24", "r²SCAN": 1.3e-21}, "in_HSE06": {"coupling_eV_per_u½Å": 0.003, "coupling_taken_at": "P_Si–C_i(+1)", "Sommerfeld_factor_at_300_K": 1.0, "coefficient_at_300_K_cm³_per_s": 1.7e-16, "cross_section_cm²": {"150 K": 1.8e-23, "450 K": 3.3e-23}, "its_activation_energy_near_300_K_eV": 0.02}}, "agreement_between_methods": {"the_level_lies": {"in the gap's upper half": "HSE06, DD-r²SCAN, HISS and r²SCAN"}, "the_lower_barrier_on_the_curves_is": {"the electron's": "HSE06, DD-r²SCAN, HISS and r²SCAN"}, "the_electron's_capture_is": {"inverted": "HSE06, DD-r²SCAN, HISS and r²SCAN"}, "the_hole's_capture_is": {"inverted": "HSE06, DD-r²SCAN, HISS and r²SCAN"}, "range_of_λ_among_the_hybrids_as_percent_of_its_mean": 12}, "atoms_in_HSE06": {"orbital_that_takes_the_carrier": "By Löwdin's projections at x = 0.5 and one k-point, which can make like atoms differ, it has 51% on C1 (mostly p) and 7% on C2 (mostly p), and 4% on the half of the atoms that is furthest from the defect.", "bonds_and_near_distances_that_change_most_Å_from_+1_to_0": ["P1–C1 1.700 → 1.630", "Si1–C1 1.824 → 1.779", "C2–C1 1.358 → 1.401", "C4–P1 1.817 → 1.849", "C5–P1 1.819 → 1.851", "C6–Si1 1.896 → 1.920"], "columns": "atom | place at x = 0, in Å from the defect's middle | move to x = 1, in Å | moments at x = 0 and 1, in μB | Bader charges likewise", "nearest_atoms": ["P1 | 0.00 -0.19 -0.83 | -0.01 0.02 0.05 | 0.14 0.04 | 2.69 2.69", "C1 | 0.00 0.19 0.83 | 0.00 0.03 -0.03 | 0.50 0.09 | -1.49 -1.84", "C2 | -0.01 -0.87 1.69 | 0.00 0.01 0.01 | 0.56 0.46 | -1.45 -1.59", "C3 | 0.00 1.52 -1.36 | 0.00 0.02 -0.01 | 0.02 0.01 | -2.65 -2.67", "C4 | 1.48 -1.16 -1.25 | -0.01 -0.01 -0.02 | 0.03 0.00 | -2.60 -2.62", "C5 | -1.48 -1.16 -1.25 | 0.00 -0.02 -0.01 | 0.03 0.00 | -2.60 -2.62", "C6 | 0.00 1.44 3.76 | 0.00 0.00 -0.01 | 0.01 0.01 | -2.82 -2.82"]}, "curves_in_HSE06": {"columns": "x | Q in u½Å | the cell's energy in eV above its own minimum, of P_Si–C_i(+1) | of P_Si–C_i(0). Brackets mark a point that the curve leaves out, as one charge's electrons are changing their state there or before it, and a dash one that wasn't obtained.", "points": ["-3.07 | -1.91 | 2.578 | –", "-2.21 | -1.38 | 1.388 | (2.586)", "-1.43 | -0.89 | 0.591 | 1.636", "-0.68 | -0.42 | 0.136 | 0.816", "0.00 | 0.00 | 0.000 | 0.301", "0.25 | 0.16 | 0.019 | 0.172", "0.50 | 0.31 | 0.077 | 0.077", "0.75 | 0.47 | 0.174 | 0.020", "1.00 | 0.62 | 0.312 | 0.000", "1.67 | 1.04 | 0.888 | 0.147", "2.35 | 1.46 | 1.786 | 0.613", "3.69 | 2.30 | 4.593 | 2.616"]}, "host_crystal": {"primitive_cell_Å": ["3.0779 0.0000 0.0000", "-1.5390 2.6655 0.0000", "0.0000 0.0000 10.0772"], "supercell_matrix": [[0, 4, 0], [2, -1, -1], [-5, -2, 0]], "nearest_image_Å": 12.3, "means_over_directions_in_r²SCAN": {"optical_permittivity": 6.64, "static_permittivity": 10.0, "mean_longitudinal_optical_phonon_meV": 121}, "masses_of_one_band_and_valley_in_HSE06": {"electron": {"density_of_states": 0.35, "harmonic_mean": 0.34}, "hole": {"density_of_states": 1.6, "harmonic_mean": 0.68}}}, "notes_on_the_results": {"notes_with_values_in_HSE06_unless_they_name_another_method": ["In the search for starts P_Si–C_i(+1) had another spin within 0.1 eV, so its spin is undecided.", "This P_Si–C_i(0) lies 0.30 eV above the lowest that was found at that charge, and so is metastable. The level between the two charges' lowest states is at 1.57 eV from the valence band's edge."]}, "run_times": ["HSE06 relaxation and search for lower electronic states in our DFT code, 4 runs (161 atoms): 22 to 32 s each on one H100.", "HSE06 in our DFT code: both charges' relaxations, the points of both curves, and the searches for lower electronic states (161 atoms): 187 s on one H100.", "HSE06 relaxation of the perfect supercell, and band edges in the primitive cell, in our DFT code (160 atoms): 12 s on one H200.", "HSE06 electron–phonon couplings with the band edges in our DFT code (161 atoms): 142 s on one H100.", "DD-r²SCAN in our DFT code: both charges' relaxations, the points of both curves, and the searches for lower electronic states (161 atoms): 256 s on one H100.", "DD-r²SCAN relaxation of the perfect supercell, and band edges in the primitive cell, in our DFT code (160 atoms): 15 s on one H100.", "HISS in our DFT code: both charges' relaxations, the points of both curves, and the searches for lower electronic states (161 atoms): 224 s on one H100.", "HISS relaxation of the perfect supercell, and band edges in the primitive cell, in our DFT code (160 atoms): 33 s on one H200.", "r²SCAN in our DFT code: both charges' relaxations, the points of both curves, and the searches for lower electronic states (161 atoms): 1,220 s on 32 vCPUs (AMD EPYC 9755).", "r²SCAN relaxation of the perfect supercell, and band edges in the primitive cell, in our DFT code (160 atoms): 17 s on 32 vCPUs (AMD EPYC)."]}